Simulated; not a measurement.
{"formula": "C5H16Cl2O9P2Zn", "space_group": "P-1", "property": "relaxed structure and formation energy", "method": {"name": "r²SCAN+rVV10", "program": "dft", "known_error": "On molecular and organic crystals with hydrogen in our tests, none with a Hubbard U, it put 14 formation energies 0.1 eV per atom below their measured enthalpies, and made volumes 5% too small, on average. Its competing phases and elements may have used any of our builds. Put on one zero, their energies agreed within 0.13 meV per atom in nine of ten, but about one magnetic run in fifty ended in another state."}, "notes": ["The hull is built from a list of measured and predicted phases of these elements, in the same method. Most of those were relaxed by a learned potential and then loosely by DFT, which in a few left the potential's cell as it was.", "The formation energy leaves out zero-point energy, which matters with so much hydrogen.", "An organic compound can lie far above the hull and still keep, since its bonds change only over high barriers.", "The groups are judged by their atoms' distances, and leave out bonds to metals.", "A label such as Zn1 counts that element's sites, in the structure's order.", "Our list of phases has no other structure of this formula, so none was compared.", "The gap in r²SCAN+rVV10 is typically 20 to 30% too narrow, by our tests."], "structure": {"cell": {"a": 7.259, "b": 8.28, "c": 11.624, "alpha": 95.6, "beta": 98.31, "gamma": 92.41}, "sites": [["Zn", "1a", 0, 0, 0], ["Zn", "1e", 0.5, 0.5, 0], ["H", "2i", 0.0118, 0.3092, 0.1524], ["H", "2i", 0.0593, 0.2509, 0.3593], ["H", "2i", 0.0811, 0.4612, 0.4071], ["H", "2i", 0.1536, 0.5899, 0.7723], ["H", "2i", 0.2529, 0.3703, 0.3314], ["H", "2i", 0.2376, 0.6787, 0.4989], ["H", "2i", 0.3128, 0.0174, 0.1461], ["H", "2i", 0.2972, 0.5545, 0.1685], ["H", "2i", 0.3279, 0.1737, 0.0871], ["H", "2i", 0.3312, 0.7807, 0.9295], ["H", "2i", 0.3668, 0.9666, 0.5398], ["H", "2i", 0.4136, 0.6199, 0.6072], ["H", "2i", 0.477, 0.6674, 0.1922], ["H", "2i", 0.4783, 0.8049, 0.0411], ["H", "2i", 0.4736, 0.6928, 0.4778], ["H", "2i", 0.462, 0.0919, 0.3486], ["C", "2i", 0.0056, 0.599, 0.7773], ["C", "2i", 0.1041, 0.3698, 0.3373], ["C", "2i", 0.1097, 0.1784, 0.7404], ["C", "2i", 0.3798, 0.7064, 0.5432], ["C", "2i", 0.3989, 0.8777, 0.6022], ["P", "2i", 0.0611, 0.3159, 0.8687], ["P", "2i", 0.2715, 0.0231, 0.789], ["O", "2i", 0.0576, 0.7832, 0.0659], ["O", "2i", 0.0676, 0.556, 0.1902], ["O", "2i", 0.1835, 0.9451, 0.8806], ["O", "2i", 0.2384, 0.105, 0.1183], ["O", "2i", 0.2414, 0.3939, 0.9308], ["O", "2i", 0.2638, 0.8883, 0.6825], ["O", "2i", 0.4314, 0.5556, 0.1659], ["O", "2i", 0.4505, 0.7418, 0.9632], ["O", "2i", 0.4635, 0.105, 0.8212], ["Cl", "2i", 0.107, 0.9186, 0.3312], ["Cl", "2i", 0.2096, 0.2915, 0.6383]], "relaxed_in": "r²SCAN+rVV10", "before_relaxation": {"source": "a measured one from the Crystallography Open Database", "space_group": "P-1", "cell": {"a": 7.381, "b": 8.338, "c": 11.85, "alpha": 94.66, "beta": 97.72, "gamma": 93.24}, "sites": [["Zn", "1a", 0, 0, 0], ["Zn", "1e", 0.5, 0.5, 0], ["H", "2i", 0.0051, 0.3139, 0.1676], ["H", "2i", 0.0628, 0.2739, 0.3622], ["H", "2i", 0.0795, 0.4645, 0.3956], ["H", "2i", 0.1409, 0.5938, 0.7668], ["H", "2i", 0.2312, 0.3822, 0.3301], ["H", "2i", 0.2652, 0.6861, 0.5168], ["H", "2i", 0.3059, 0.031, 0.1428], ["H", "2i", 0.3068, 0.5543, 0.1654], ["H", "2i", 0.3143, 0.1694, 0.0954], ["H", "2i", 0.346, 0.7711, 0.9366], ["H", "2i", 0.3558, 0.965, 0.546], ["H", "2i", 0.4263, 0.6511, 0.6144], ["H", "2i", 0.4654, 0.6393, 0.1925], ["H", "2i", 0.4735, 0.7923, 0.0306], ["H", "2i", 0.4746, 0.7155, 0.4976], ["H", "2i", 0.4838, 0.0707, 0.3553], ["C", "2i", 0.0093, 0.5966, 0.7749], ["C", "2i", 0.1006, 0.3789, 0.3381], ["C", "2i", 0.1186, 0.1816, 0.7451], ["C", "2i", 0.3892, 0.7214, 0.5542], ["C", "2i", 0.3917, 0.8925, 0.6061], ["P", "2i", 0.0703, 0.3177, 0.8688], ["P", "2i", 0.2717, 0.0247, 0.7933], ["O", "2i", 0.0436, 0.7812, 0.0639], ["O", "2i", 0.0589, 0.5579, 0.1887], ["O", "2i", 0.1809, 0.9451, 0.8817], ["O", "2i", 0.2358, 0.1006, 0.1164], ["O", "2i", 0.2473, 0.3978, 0.9258], ["O", "2i", 0.2623, 0.8948, 0.688], ["O", "2i", 0.4203, 0.5477, 0.1614], ["O", "2i", 0.448, 0.7393, 0.9654], ["O", "2i", 0.4612, 0.1035, 0.8255], ["Cl", "2i", 0.0943, 0.9114, 0.3269], ["Cl", "2i", 0.2234, 0.2947, 0.6457]]}}, "values": {"formation_energy_eV_per_atom": -0.896, "energy_above_hull_meV_per_atom": 146, "cohesive_energy_eV_per_atom": 4.12, "band_gap_eV": 5.05, "gap_is_direct": false, "least_direct_gap_eV": 5.09, "density_g_per_cm3": 2.02, "volume_Å3_per_atom": 9.81, "magnetic_order": "none", "covalent_groups_of_non_metals_per_formula_unit": {"C5H10Cl2O6P2": 1, "H2O": 3}, "dimensions_of_bonding": 1, "is_polar": false, "nearest_neighbours_Å": {"H–O": 0.97, "H–C": 1.09, "C–O": 1.45, "P–O": 1.49, "C–Cl": 1.79, "Zn–O": 2.05}, "neighbours": {"Zn1 and Zn2": "6 O at 2.05 to 2.14 Å [ZnO₆ octahedron, angles 82 to 98°]", "H1, H2, H3, H4, H5, H6, H11, H12, H15 and H16": "1 C at 1.09 Å", "H7, H9, H10 and H13": "1 O at 0.97 to 0.98 Å, facing 1 O at 1.85 to 1.96 Å (O–H···O 152 to 163°)", "H8 and H14": "1 O at 0.98 to 0.99 Å, facing 1 O at 1.69 to 1.72 Å (O–H···O 173 to 174°)", "C1 and C5": "2 H at 1.09 Å (109° apart), 1 O at 1.45 to 1.47 Å and 1 C at 1.50 to 1.51 Å (O–C–C 107 to 108°)", "C2 and C4": "3 H at 1.09 Å and 1 C at 1.50 to 1.51 Å", "C3": "2 Cl at 1.79 and 1.80 Å and 2 P at 1.85 and 1.87 Å", "P1 and P2": "3 O at 1.49 to 1.58 Å and 1 C at 1.85 to 1.87 Å", "O1, O3 and O5": "1 P at 1.49 to 1.50 Å and 1 Zn at 2.05 to 2.09 Å (P–O–Zn 128 to 174°)", "O2 and O6": "1 C at 1.45 to 1.47 Å and 1 P at 1.58 Å (C–O–P 123 to 125°)", "O4, O7 and O8": "2 H at 0.97 to 0.99 Å (103 to 105° apart) and 1 Zn at 2.07 to 2.14 Å", "O9": "1 P at 1.50 Å", "Cl1 and Cl2": "1 C at 1.79 to 1.80 Å"}, "lowest_mixture_of_other_formulas": [{"formula": "(H3PO4)2·H2O", "space_group": "P2_1/c", "share_of_atoms": 0.543, "formation_energy_eV_per_atom": -1.559, "structure_is_from": "the Materials Project"}, {"formula": "CH4", "space_group": "I-43m", "share_of_atoms": 0.286, "formation_energy_eV_per_atom": -0.258, "structure_is_from": "the Materials Project"}, {"formula": "ZnCl2", "space_group": "P4_2/nmc", "share_of_atoms": 0.086, "formation_energy_eV_per_atom": -1.424, "structure_is_from": "the Materials Project"}, {"formula": "C", "share_of_atoms": 0.086}], "energy_above_that_mixture_meV_per_atom": 146}, "measured": ["Measured at 120 K: a = 7.381 Å, b = 8.338 Å, c = 11.850 Å, α = 94.66°, β = 97.72° and γ = 93.24° (Kontturi et al., Acta Crystallographica E, 2005; COD 2205536). The relaxed volume is 4.4% smaller. In the measured cell, the relaxed fractional coordinates put every atom but H within 0.18 Å of its measured place, and every H within 0.29 Å. A measured place of H is often rough, above all where it was found with X-rays, which hardly see H and put it too near the atom that it is bonded to.", "Measured: volume 10.27 Å³/atom (120 K, diffraction)."], "notes_on_the_results": {"notes": ["DFT reaches this structure both by itself and after a learned potential has taken the relaxation's first steps. No distortion of lower symmetry was looked for, except any that an order of spins or orbitals brings, so the crystal may be unstable against one.", "Through its 6 O, Zn1 shares corners with 4 P. Through its 6 O, Zn2 shares corners with 2 P. Through its 3 O, P1 shares corners with 2 Zn. Through its 3 O, P2 shares a corner with 1 Zn. That count leaves out C and Cl.", "The strongest bonds, judged by their lengths, form chains, and the shortest contact between those is H–O at 1.72 Å. Between atoms other than H it is O–O at 2.70 Å.", "The formation energy is relative to hcp Zn, H₂ molecules, graphite, black P (measured enthalpies usually start from red P or else from white P, which lies higher), O₂ molecules and Cl₂ molecules.", "The relaxed crystal is itself among the listed phases, and the Materials Project or the COD lists a sample in its space group.", "No moments survive from a start with parallel spins.", "The band gap is indirect, from the zone-boundary point k = (0.5, 0.5, −0.5) to Γ. The least direct gap lies at a point near k = (0.43, 0.32, −0.42). Here k is in the reciprocal axes of the conventional cell."]}, "run_times": {"relaxation_and_ground_state": ["The learned potential PET-MAD, first guess at the structure, which DFT may not use (70 atoms): 62 s on 4 vCPUs (AMD EPYC).", "r²SCAN+rVV10 single point, 2 runs (70 atoms, spin-polarised): 15 s (12 k-points) and 23 s (18 k-points) on 16 vCPUs (AMD EPYC).", "r²SCAN+rVV10 relaxation, 3 runs (70 atoms): from 33 s (12 k-points, 12 steps) to 45 s (12 k-points, 14 steps) on 16 vCPUs (AMD EPYC), summing to 1.9 min.", "r²SCAN+rVV10 single point with band energies, 2 runs (70 atoms, 18 k-points): 32 s (bands at 61 k-points) and 33 s (bands at 65 k-points) on 16 vCPUs (AMD EPYC).", "Together these used 61 vCPU-minutes."]}}